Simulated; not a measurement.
{"formula": "EuYb2SbBr3", "space_group": "P4/mmm", "property": "Mössbauer parameters", "of": {"nucleus": "151Eu"}, "method": {"name": "r²SCAN+rVV10", "program": "dft", "known_error": "In our tests its isomer shifts missed 26 measured ones by 1.3 mm/s on average, of a range of 14."}, "notes": ["The parameters are for atoms at rest. Velocities are for the γ ray of 21.54 keV. The coupling is eQVzz, for the ground level's tabulated quadrupole moment Q of +903 mb (Stone, IAEA, INDC(NDS)-0833, 2021).", "The isomer shift is against EuF₃, from the density at the nucleus by a straight line that is fitted to the measured shifts of 26 sites. It spreads the shifts of Eu(II) about half as widely again as they are measured. For Eu(III) it has held only in oxides and a fluoride. Beside Cl and Br, r²SCAN left that ion partly divalent, and its shift 4 mm/s too low. We haven't compared this nucleus's calculated couplings with measured ones.", "Spin–orbit coupling is left out, which can move the gradients at and beside Eu, Yb and Sb. In our tests it moved some heavy elements' by next to nothing, and Bi's in Bi₂Se₃ by over half.", "The gradients are those of the magnetic state, whose order, uneven filling of the orbitals or slight distortion can give a site a gradient or an asymmetry that the structure's symmetry forbids.", "In a metal, Eu that is really trivalent or of intermediate valence can come out too nearly divalent, with a shift that is several mm/s too low.", "The remaining notes are on the crystal's structure and ground state.", "r²SCAN can make the volume of a compound of divalent Eu 5% too small. r²SCAN binds trivalent Yb too weakly, by about 0.6 eV for each Yb atom beyond its usual error, and divalent YbCl₂ by 0.4, in our tests against measurement."], "caution": "The crystal's structure or ground state is in some doubt; see the notes after the results.", "values": {"sites": {"Eu": {"isomer_shift_mm_per_s": -11.8, "quadrupole_coupling_mm_per_s": -21.08, "Vzz_1e21_V_per_m2": -16.8, "asymmetry": 0, "Vzz_axis": "along c (towards a neighbouring Sb)"}}}, "structure": {"cell": {"a": 6.049, "c": 6.157}, "sites": [["Eu", "1a", 0, 0, 0], ["Yb", "2e", 0, 0.5, 0.5], ["Sb", "1b", 0, 0, 0.5], ["Br", "1d", 0.5, 0.5, 0.5], ["Br", "2f", 0, 0.5, 0]], "relaxed_in": "r²SCAN+rVV10", "starting_structure": "a calculated one from the Open Quantum Materials Database"}, "ground_state": {"method": "r²SCAN+rVV10", "program": "dft", "energy_above_hull_meV_per_atom": 57, "magnetic_order": "ferromagnetic", "kind_of_order_is_decided_in_this_method": false}, "notes_on_the_results": {"notes": ["No hyperfine field is given, since in our tests at Eu and Gd its contact part was 3 to 8 times the whole measured field.", "The remaining notes are on the crystal's structure and ground state.", "The magnetic order is undecided, since the lowest states are too close to rank with confidence.", "r²SCAN puts europium's and ytterbium's filled 4f states too high, which often closes a gap, and then makes its magnetic order unreliable. In that functional the crystal's electrons nearly fill whole bands, so the real one may well be a semiconductor.", "Spin–orbit coupling takes the ground state's density of states at the Fermi level from 0.09 to 5.02 per eV per atom. So large a change may come from a sharp peak, and is then unreliable.", "r²SCAN+rVV10 can choose the wrong magnetic order in a metal."]}, "run_times": {"this_property": ["r²SCAN+rVV10 single point with electric field gradients, 2 runs (7 atoms, spin-polarised): 69 s (864 k-points) and 94 s (1,764 k-points) on 16 vCPUs (Intel Xeon)."]}}